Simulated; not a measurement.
{"formula": "Cs2MgNiCl6", "space_group": "P-3m1", "property": "magnetic ordering temperature, exchange couplings and magnons", "method": {"name": "r²SCAN+U+rVV10 (U = 2.4 eV on Ni) fit to collinear orders' energies, with a classical Monte Carlo", "program": "The DFT code and UppASD 6.0.2", "known_error": "On oxides and fluorides with a U it was mostly too low, and came within a quarter of the measured ordering temperature for 7 of 9 in our first test but only 1 of 11 in a second, where it gave 0.1 to 2 times the measured one, and it was far too high for a ferromagnetic iodide."}, "notes": ["These values belong to the calculated collinear order, which may well not be the real one, and another order would have others.", "The couplings are from the energies of collinear orders, with the relaxed crystal held. 12 runs were made, in cells of up to 40 atoms. The k-meshes have 8 to 36 points.", "The model leaves out anisotropy, which can hold a collinear order against a small gain.", "The Curie–Weiss temperature is much rougher than an ordering temperature, and can have the wrong sign where couplings compete.", "A coupling's neighbours are the number of such pairs that an atom of its first site has, on average.", "With the same couplings, quantum spins S would have mean-field and Curie–Weiss temperatures (S + 1)/S times as large as these classical ones.", "With a U the couplings and magnons may still be too strong. Classical spins order too low, which can hide that in the temperature.", "The remaining notes are on the crystal's structure and ground state.", "In our tests on five chlorides and bromides, the gap in r²SCAN with a U was up to 1.5 eV too narrow.", "r²SCAN+U+rVV10 can choose the wrong magnetic order, or give one to a crystal that really has none."], "caution": "Some of these results are doubtful; see the notes after them.", "values": {"neel_temperature_K": null, "mean_field_temperature_K": null, "curie_weiss_temperature_K": -4.6, "model_keeps_the_order": false, "magnon_bandwidth_meV": null, "mean_spins_with_what_they_induce_μB": {"Ni": 2.0}, "chief_couplings": [{"pair": "Ni–Ni", "distance_Å": 6.0, "neighbours": 2, "spins": "parallel", "J_meV": 0.03}, {"pair": "Ni–Ni", "distance_Å": 7.16, "neighbours": 6, "spins": "67% opposed", "J_meV": -0.21}, {"pair": "Ni–Ni", "distance_Å": 9.34, "neighbours": 12, "spins": "67% opposed", "J_meV": 0.0}]}, "structure": {"cell": {"a": 7.156, "c": 5.998}, "sites": [["Cs", "2d", "1/3", "2/3", 0.2516], ["Mg", "1a", 0, 0, 0], ["Ni", "1b", 0, 0, 0.5], ["Cl", "6i", 0.1566, 0.8434, 0.7425]], "relaxed_in": "r²SCAN+U+rVV10 (U = 2.4 eV on Ni)", "starting_structure": "a calculated one, made by putting other elements into a structure from the Materials Project or the Crystallography Open Database and relaxing it with the learned potential PET-OMat"}, "ground_state": {"method": "r²SCAN+U+rVV10", "program": "dft", "energy_above_hull_meV_per_atom": 0, "magnetic_order": "antiferromagnetic"}, "notes_on_the_results": {"notes": ["They are fitted to E = −Σ J e·e over pairs of unit vectors, so a positive J favours parallel spins. There are 3 couplings, out to 9.3 Å, which take in those of longer bonds. The fit misses the energies by 0.00 meV per spin, where those energies span 0.92 meV per spin.", "All of one atom's couplings add up to: Ni +0.49 meV. In such a sum each counts as positive where it favours this order. In the model, parallel spins lie 0.85 meV per spin above this order, with the structure held.", "Cooled in UppASD, the model ends in a spiral or canted state, 0.11 meV per spin below this order. That gain is 30.1% of the cooled state's energy. In that state the Ni–Ni pairs at 7.16 Å that are parallel in this order have a mean cosine of −0.50, and the Ni–Ni pairs at 7.16 Å that are opposed in this order have a mean cosine of −0.50.", "In a classical Monte Carlo (UppASD) the cooled state orders at 1.3 K, against 2.7 K in mean field. Since that state isn't the collinear order that was calculated, neither of its temperatures is given as a value."]}, "run_times": {"this_property": ["r²SCAN+U+rVV10 single point, 12 runs (spin-polarised): from 11 s (20 atoms, 36 k-points) to 43 s (40 atoms, 12 k-points) on 16 vCPUs (Intel Xeon), summing to 4.3 min.", "UppASD, classical Heisenberg Monte Carlo temperature scan with the model's ground state (2 spins and 20 couplings per cell, supercells of some thousands of spins): 35 s on 16 vCPUs (AMD EPYC).", "Together these used 78 vCPU-minutes."]}}